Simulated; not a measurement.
{"formula": "CsYbS2", "space_group": "P6_3/mmc", "property": "plasma frequency and Fermi velocity", "method": {"name": "r²SCAN+rVV10", "program": "The DFT code and BoltzTraP2 26.3.1", "known_error": "In our tests on 28 metals, its plasma frequencies missed the measured ones by 13% in the median and were mostly too high, most of all in the magnets Fe and FeSn, at 1.7 and 2.6 times the measured."}, "notes": ["BoltzTraP2 interpolated the bands from 234 irreducible k-points. The sums over the Fermi surface are at 300 K, without spin–orbit coupling, averaged over magnetic domains. The plasma frequency is Drude's, unscreened. All electrons are taken to have one mean free path λ, which isn't calculated. Correlations that make electrons heavier are left out.", "These are the figures of the magnetic order that is given, and can change much with that order.", "The remaining notes are on the crystal's structure and ground state.", "r²SCAN binds trivalent Yb too weakly, by about 0.6 eV for each Yb atom beyond its usual error, and divalent YbCl₂ by 0.4, in our tests against measurement. It also puts Yb's filled 4f levels too high, which narrows the gap of a compound of divalent Yb or closes it.", "r²SCAN+rVV10 can give a metal moments that are too large, or that the real one lacks, and can choose the wrong order."], "caution": "Some of these results are doubtful; see the notes after them.", "structure": {"cell": {"a": 4.035, "c": 15.827}, "sites": [["Cs", "2c", "1/3", "2/3", 0.25], ["Yb", "2a", 0, 0, 0], ["S", "4f", "1/3", "2/3", 0.5895]], "relaxed_in": "r²SCAN+rVV10", "starting_structure": "a calculated one from the Materials Project"}, "values": {"plasma_frequency_eV": 0.58, "rms_fermi_velocity_1e5_m_per_s": 0.95, "resistivity_times_mean_free_path_1e-16_ohm_m2": 185, "lowest_plasma_frequency_eV": 0.06, "highest_plasma_frequency_eV": 0.71, "resistivity_times_mean_free_path_along_best_axis_1e-16_ohm_m2": 125, "resistivity_times_mean_free_path_along_worst_axis_1e-16_ohm_m2": null}, "ground_state": {"method": "r²SCAN+rVV10", "program": "dft", "energy_above_hull_meV_per_atom": 0, "magnetic_order": "antiferromagnetic"}, "notes_on_the_results": {"notes": ["The plasma frequency is 0.71 eV in the ab plane and 0.06 along c, with a root mean square of 0.58. On their own k-mesh, these sums have 0.40 states per eV and atom at the Fermi level.", "The resistivity times λ is 125 × 10⁻¹⁶ Ω m² in the ab plane and 5800 along c, with a harmonic mean of 185. A product of over 999 isn't given as a value, since it is only rough, and the k-mesh's noise can make it far too low.", "A plasma frequency under 0.2 eV may be mostly the k-mesh's noise.", "The remaining notes are on the crystal's structure and ground state.", "With an open 4f shell on Yb, the crystal may really have a gap: in our tests r²SCAN left none in NaYbS₂, to which HSE06 gave 2.2 eV."]}, "run_times": {"this_property": ["r²SCAN+rVV10 single point with band energies, 5 runs (16 atoms, 288 k-points, spin-polarised): from 2.4 min (bands at 96 k-points) to 5.0 min (bands at 320 k-points) on 16 vCPUs (AMD EPYC), summing to 16 min.", "BoltzTraP2, band interpolation and Boltzmann transport, 3 runs (16 atoms, 14 bands): from 3 s (42 irreducible k-points) to 3 s (234 irreducible k-points) on 4 vCPUs (Intel Xeon), summing to 9 s.", "Together these used 4.3 vCPU-hours."]}}